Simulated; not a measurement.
{"formula": "Tl3Ce3GeSe8", "space_group": "R-3m", "property": "altermagnetism and spin splitting", "method": {"name": "r²SCAN+rVV10", "program": "dft", "known_error": "Its classing of a given order agreed with a second analysis for all 137 antiferromagnets in our tests, so it is as sure as the calculated order and structure."}, "notes": ["The values leave out spin–orbit coupling.", "The remaining notes are on the crystal's structure and ground state.", "r²SCAN leaves the 4f electron of trivalent Ce at the Fermi level, which can make an insulator a metal. A partly filled 4f shell has several states in r²SCAN, and a calculation can end in one that is up to 0.1 eV per atom above the lowest.", "r²SCAN+rVV10 can give a metal moments that are too large, or that the real one lacks, and can choose the wrong order."], "caution": "The crystal's structure or ground state is in some doubt; see the notes after the results.", "structure": {"cell": {"a": 8.418, "c": 22.625}, "sites": [["Tl", "9d", 0.5, 0, 0.5], ["Ce", "9e", 0.5, 0, 0], ["Ge", "3a", 0, 0, 0], ["Se", "6c", 0, 0, 0.2624], ["Se", "18h", 0.165, 0.835, 0.0667]], "relaxed_in": "r²SCAN+rVV10", "starting_structure": "a calculated one from the Alexandria database"}, "values": {"is_altermagnet": false, "largest_spin_moment_within_a_sphere_μB": 0.43}, "ground_state": {"method": "r²SCAN+rVV10", "program": "dft", "energy_above_hull_meV_per_atom": 96, "magnetic_order": "antiferromagnetic", "kind_of_order_is_decided_in_this_method": false}, "notes_on_the_results": {"notes": ["In the calculated order, spins are parallel out to 7.29 Å, and opposed in all of the Ce–Ce pairs at 7.92 Å and in none at 8.42 Å. The real crystal's pattern can be another.", "It isn't an altermagnet, since a translation takes one spin's atoms to the other's, which makes the two spins' bands the same at every k-point. None of the orders that were searched is one.", "The remaining notes are on the crystal's structure and ground state.", "The magnetic order is undecided, since the lowest states are too close to rank with confidence.", "The ground state's Fermi level lies less than 0.1 eV below a gap of about 0.4 eV, with 4 holes between them for every 30 atoms."]}}